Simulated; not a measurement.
{"formula": "C13H8CuF3N2Se", "space_group": "C2/m", "property": "effective masses", "method": {"name": "r²SCAN+rVV10 without spin–orbit coupling or phonons, as the bare bands' conductivity masses, averaged over each edge's carriers at 300 K", "program": "The DFT code and BoltzTraP2 26.3.1"}, "notes": ["A carrier's mass is the harmonic mean over directions.", "The distance to the next band is the least at one k-point, among the states within 0.1 eV of the edge.", "A density-of-states mass gives the effective density of states at 300 K, and can lie under the conductivity mass where a band isn't parabolic.", "Values are capped at 50 mₑ. A heavier mass is only rough, and the interpolation's noise can make it far too light.", "Coordinates of k are in the reciprocal axes of the conventional cell.", "The remaining notes are on the crystal's structure and ground state.", "r²SCAN+rVV10 puts Cu's and Ag's filled d levels too high, so such a compound's gap is typically 0.6 to 1.1 eV too narrow, and can close."], "caution": "Some of these results are doubtful; see the notes after them.", "values": {"electron_mass_mₑ": 2.3, "electron_masses_by_direction_mₑ": {"at 9° from [10−1]": 0.99, "at 5° from [101]": 3.6, "along b": "over 50"}, "electron_density_of_states_mass_mₑ": 5.2, "effective_density_of_conduction_states_at_300_K_per_cm3": 2.9e+20, "conduction_bottom_at": "Γ", "distance_to_the_next_conduction_band_eV": 0.03, "hole_mass_mₑ": "over 50", "hole_masses_by_direction_mₑ": {"along b": 29, "along a": 49, "normal to the ab plane": "over 50"}, "hole_density_of_states_mass_mₑ": 16, "effective_density_of_valence_states_at_300_K_per_cm3": 1.6e+21, "valence_top_at": "zone-boundary point k = (0, 1, 0.5)", "distance_to_the_next_valence_band_eV": 0.2}, "structure": {"cell": {"a": 9.819, "b": 17.876, "c": 7.83, "beta": 114.78}, "sites": [["N", "8j", 0.0547, 0.1554, 0.8694], ["H", "8j", 0.056, 0.4117, 0.8846], ["H", "8j", 0.1342, 0.0996, 0.7005], ["H", "8j", 0.1577, 0.3399, 0.6886], ["H", "8j", 0.2066, 0.2138, 0.5815], ["Cu", "4g", 0, 0.0708, 0], ["C", "4i", 0.2407, 0, 0.4316], ["C", "8j", 0.0304, 0.3598, 0.9363], ["C", "8j", 0.0304, 0.2228, 0.9314], ["C", "8j", 0.0631, 0.2913, 0.867], ["C", "8j", 0.1163, 0.1542, 0.7473], ["C", "8j", 0.1289, 0.2882, 0.7383], ["C", "8j", 0.1562, 0.2192, 0.6802], ["Se", "4i", 0.2229, 0, 0.1742], ["F", "4i", 0.1079, 0, 0.4445], ["F", "8j", 0.1833, 0.4395, 0.4691]], "relaxed_in": "r²SCAN+rVV10", "starting_structure": "a measured one from the Crystallography Open Database"}, "ground_state": {"method": "r²SCAN+rVV10", "program": "dft", "energy_above_hull_meV_per_atom": 297, "magnetic_order": "none"}, "notes_on_the_results": {"notes": ["Electrons, whose edge lies at Γ: 0.99 mₑ at 9° from [10−1], 3.57 at 5° from [101] and 260 along b, with a harmonic mean of 2.32. Their density-of-states mass, with all bands and valleys, is 5.17 mₑ. At the edge's own wavevector, the next band lies 0.33 eV higher. Among the states within 0.1 eV of the edge, that vertical distance falls to about 0.03 eV.", "Holes, whose edge lies at the zone-boundary point k = (0, 1, 0.5): 28.6 mₑ along b, 48.7 along a and 430 normal to the ab plane, with a harmonic mean of 52. Their density-of-states mass, with all bands and valleys, is 16.2 mₑ. At the edge's own wavevector, the next band lies 0.26 eV lower. Among the states within 0.1 eV of the edge, that vertical distance falls to about 0.20 eV.", "HSE06 puts the conduction bottom at zone-boundary point k = (0, 1, 0.5), so the electrons' masses may differ from these.", "The gap of these bands, 0.88 eV, is well under HSE06's with spin–orbit coupling, 1.82, so their edges may be other states than the real ones, or have other shapes.", "The remaining notes are on the crystal's structure and ground state.", "Its volume ends 5% smaller than in the measured structure from which it began. The calculation leaves out thermal and zero-point expansion."], "on_the_method": {"known_error": "We have no test on crystals of molecules or on bands as narrow as its holes', whose masses depend strongly on the functional, and whose real carriers often hop as small polarons."}}, "run_times": {"this_property": ["r²SCAN+rVV10 single point with band energies, 6 runs (56 atoms, 48 k-points): from 31 s (bands at 1 k-point) to 3.7 min (bands at 320 k-points) on 16 vCPUs (Intel Xeon), summing to 12 min.", "BoltzTraP2, band interpolation and Boltzmann transport (56 atoms, 6 bands, 479 irreducible k-points): 3 s on 4 vCPUs (Intel Xeon).", "Together these used 3.3 vCPU-hours."]}}